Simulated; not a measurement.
{"formula": "Hf2Zn3Ga", "space_group": "Fmmm", "property": "relaxed structure and formation energy", "method": {"name": "r²SCAN", "program": "dft", "known_error": "On alloys and other crystals with few anions or none in our tests, it missed measured formation enthalpies by 0.05 eV per atom and volumes by 1.5% on average. Its competing phases and elements may have used any of our builds. Put on one zero, their energies agreed within 0.13 meV per atom in nine of ten, but about one magnetic run in fifty ended in another state."}, "notes": ["A learned potential took the relaxation's first steps, and DFT finished it. No distortion of lower symmetry was looked for, except any that an order of spins or orbitals brings, so the crystal may be unstable against one.", "The values with spin–orbit coupling rest on a further run, with no atom moved. All the others leave it out.", "The hull is built from a list of measured and predicted phases of these elements, in the same method. Most of those were relaxed by a learned potential and then loosely by DFT, which in a few left the potential's cell as it was.", "In our tests the cohesive energies of 22 transition metals missed by 0.4 eV per atom on average, and a compound carries its elements' errors in proportion.", "The states at the Fermi level are averaged over about 0.1 eV.", "A label such as Hf1 counts that element's sites, in the structure's order.", "The formation energy is relative to hcp Hf, hcp Zn and α-Ga.", "Our list of phases has no other structure of this formula, so none was compared."], "values": {"formation_energy_eV_per_atom": -0.376, "energy_above_hull_meV_per_atom": 0, "cohesive_energy_eV_per_atom": 3.71, "band_gap_eV": 0.0, "states_at_fermi_level_per_eV_per_atom": 0.37, "unenhanced_sommerfeld_coefficient_mJ_per_K2_per_mol_of_atoms": 0.88, "density_g_per_cm3": 10.43, "volume_Å3_per_atom": 16.53, "magnetic_order": "none", "formation_energy_with_spin_orbit_eV_per_atom": -0.375, "band_gap_with_spin_orbit_eV": 0.0, "states_at_fermi_level_with_spin_orbit_per_eV_per_atom": 0.38, "dimensions_of_bonding": 3, "is_polar": false, "nearest_neighbours_Å": {"Zn–Zn": 2.44, "Zn–Ga": 2.47, "Hf–Zn": 2.9, "Hf–Ga": 2.92}, "neighbours": {"Hf1": "4 Ga at 2.92 Å, 8 Zn at 2.93 Å and 2 Hf at 3.16 Å", "Hf2": "10 Zn (6 at 2.90 and 4 at 2.93 Å), 2 Ga at 2.92 Å and 2 Hf at 3.14 and 3.18 Å", "Zn1": "2 Zn at 2.45 Å, 3 Ga (1 at 2.48 and 2 at 3.16 Å) and 6 Hf (2 at 2.90 and 4 at 2.93 Å)", "Zn2": "4 Zn (1 at 2.44, 1 at 2.45 and 2 at 3.16 Å), 1 Ga at 2.47 Å and 6 Hf (2 at 2.90 and 4 at 2.93 Å)", "Ga": "5 Zn (2 at 2.47, 1 at 2.48 and 2 at 3.16 Å) and 6 Hf at 2.92 Å"}, "lowest_mixture_of_other_formulas": [{"formula": "Hf3Zn4Ga2", "space_group": "C2/m", "share_of_atoms": 0.75, "formation_energy_eV_per_atom": -0.402, "structure_is_from": "Alexandria"}, {"formula": "HfZn2", "space_group": "Fd-3m", "share_of_atoms": 0.25, "formation_energy_eV_per_atom": -0.288, "structure_is_from": "the Materials Project"}], "energy_above_that_mixture_meV_per_atom": -3}, "structure": {"cell": {"a": 6.316, "b": 8.518, "c": 14.743}, "sites": [["Hf", "8f", 0.25, 0.25, 0.25], ["Hf", "8g", 0.2484, 0, 0], ["Zn", "8i", 0, 0, 0.1657], ["Zn", "16m", 0, 0.2487, 0.0827], ["Ga", "8i", 0, 0, 0.3337]], "relaxed_in": "r²SCAN", "before_relaxation": {"source": "a calculated one from the Alexandria database", "space_group": "Fmmm", "cell": {"a": 6.319, "b": 8.629, "c": 14.919}, "sites": [["Hf", "8f", 0.25, 0.25, 0.25], ["Hf", "8g", 0.2487, 0, 0], ["Zn", "8i", 0, 0, 0.1657], ["Zn", "16m", 0, 0.2487, 0.0827], ["Ga", "8i", 0, 0, 0.3336]]}}, "notes_on_the_results": {"notes": ["The relaxed crystal is itself among the listed phases, one from Alexandria.", "No lower state came from starting with parallel or opposed spins."]}, "run_times": {"relaxation_and_ground_state": ["The learned potential PET-MAD, first guess at the structure, which DFT may not use (12 atoms): 20 s on 4 vCPUs (AMD EPYC).", "r²SCAN single point, 12 runs: from 8 s (12 atoms, 189 k-points, light settings) to 2.5 min (12 atoms, 504 k-points) on 4 vCPUs, summing to 8.3 min.", "r²SCAN single point (24 atoms, 96 k-points, spin-polarised, light settings): 29 s on 16 vCPUs (AMD EPYC).", "r²SCAN relaxation (12 atoms, 189 k-points, 5 steps): 26 s on 4 vCPUs (Intel Xeon 6975P-C).", "r²SCAN single point with band energies (12 atoms, 240 k-points, bands at 206 k-points): 13 s on 16 vCPUs (AMD EPYC).", "r²SCAN single point with density of states (12 atoms, 96 k-points, 768-point k-mesh for the density of states): 20 s on 4 vCPUs (Intel Xeon 6975P-C).", "r²SCAN+SOC single point with density of states (12 atoms, 96 k-points, 768-point k-mesh for the density of states): 48 s on 16 vCPUs (AMD EPYC).", "Together these used 61 vCPU-minutes."]}}